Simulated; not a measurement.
{"step": "Al(CH3)3Cl* + Rh(PF3)2* → Rh(CH3)(PF3)2* + Al(CH3)2Cl*", "face": "Rh(111)", "about": "Part of a network of reactions for the thermal atomic layer deposition of Rh on itself. The slab was cut from the crystal at rev-vdW-DF2's lattice (a = 3.811 Å), and is 6.6 Å thick, with its lowest 50% of atoms held. In rev-vdW-DF2's tests of this slab with Cl, CO and an adatom, a finer k-mesh than the energies' moved an energy of adsorption by up to 0.01 eV (0.6%), a wider cell (where the site was the same) by 0.04 eV (2.1%), and more held layers by 0.06 eV (3.0%), where the percentages are of those energies' mean size. The clean slab has no moment in rev-vdW-DF2, but r²SCAN+rVV10 has a magnetic state that is 3 meV an atom lower, which isn't used.", "method": "Plane-wave PAW DFT in our DFT code. rev-vdW-DF2 made the structures and vibrations, from starts that learned potentials proposed, and r²SCAN+rVV10, optB88-vdW and RPBE are single points on those structures. optB88-vdW is close kin to rev-vdW-DF2, so their agreement shows little, and RPBE has no dispersion, so it binds large fragments too weakly. A star marks what is adsorbed. Each fragment is alone in its cell on a clean face, where a film that grows is crowded and rough. Energies are electronic, with no zero-point energy unless they say so. The slab is Rh100, with its lowest 50 atoms held, in a cell of 1.57 nm² by 25 Å, with a dipole correction. Its k-mesh is 2×2 shifted for structures and 3×3 for energies, which are extrapolated from a Gaussian smearing of 0.2 eV. Each energy had a search for lower electronic states. rev-vdW-DF2's also tested for a magnet, and the other methods have spin only where it found one. Wavenumbers are with the slab held still, so by the reduced mass the stretch of a bond to one of its atoms is too low, by up to about half where that atom is much the lighter. Reactants and products are each at their lowest found, and apart, from runs that aren't among those timed here. For a metal complex that any cycle doses, a whole silane, H2, O2, O3 and N2O, that is only among the forms in which it lands from the gas. Atoms count as bonded within 1.22 times the sum of their covalent radii plus 0.1 Å, and hollows of different stacking aren't told apart.", "search": "The learned potential PET-MAD began 36 scans and 80 guesses with the bonds half made, and refined the lowest. Another learned potential climbed from 32 copies of the lowest tops. DFT tried 2 of the lowest paths, and a lower one may exist. Moves between sites and conformers are taken to be faster than the step. One calculator jumped between all these structures, which is the likely cause of any warning on its trajectory's energy.", "known_errors": ["Against 15 barriers of small molecules on Ru, Rh, Ir and NiAl, derived from measurements (three are those of functionals that match molecular beams, one of them RPBE), the mean absolute error was 0.41 eV (46% of the mean size) in rev-vdW-DF2, 0.50 (55%) in r²SCAN+rVV10, 0.35 (39%) in optB88-vdW and 0.16 (18%) in RPBE. On average rev-vdW-DF2 put the 7 from the gas 0.56 eV (77%) too low, the 5 splittings on the surface 0.29 eV (31%) too low and the 3 recombinations 0.28 eV (22%) too high. In rev-vdW-DF2, 29 differences between them of over 0.2 eV (0.87 on average) were 58% off, and 86% had the right sign. So rev-vdW-DF2 missed our pass mark (0.2 eV and 25%, with differences under 50% off and 85% right in sign). RPBE met it. Trends between faces are barely tested. No measured case had a halogen, a precursor or a large ligand, or was on Mo or a silicide.", "In all 26 whole reactions that were checked against tabulated enthalpies (of metal halides, carbonyls and RuO₄), all four methods put the way from the gaseous precursor to the film too far uphill, by a mean 1.6 to 1.9 eV a molecule (47% to 57% of the mean size). Their spread doesn't show this error, and how it's shared among the steps is unknown.", "A random 162 steps were searched again on PET-MAD alone, about three times as hard and from another seed. In rev-vdW-DF2 its top was over 0.1 eV lower (about 14% of a typical barrier) in 24, and that much higher in 11. Only 10 of the lower ones were converged saddles that lead to the products, and those were at most 0.5 eV lower.", "As a test of the program alone, VASP made r²SCAN+rVV10 single points on the same structures for 1099 steps of smaller fragments without spin. Its barriers differed from our DFT code's by a mean 0.004 eV (0.6% of their mean size), and by at most 0.03."], "outcome": "On the lowest proposed path DFT couldn't converge this step's saddle, so the barrier is only an estimate, which may be too high or too low. The top is no stationary point: DFT relaxed it with its reacting coordinates held where PET-MAD's path was highest, and with springs on any other bond within the adsorbate that was about to part. ", "reaction_energy_eV": {"rev-vdW-DF2": -1.22, "r²SCAN+rVV10": -1.54, "optB88-vdW": -1.07, "RPBE": -0.65, "range": "0.89 eV, 79% of their mean size (0.47 eV without RPBE)", "signs": "agree"}, "in_rev-vdW-DF2": {"apart": {"Al(CH3)3Cl*": "C to 1 Rh; Cl to 1 Rh", "Rh(PF3)2*": "Rh to 3 Rh", "Al(CH3)2Cl*": "Al to 3 Rh; C to 1 Rh (×2)", "Rh(CH3)(PF3)2*": "Rh to 3 Rh; P to 1 Rh"}, "at_the_top": {"bonds_to_the_slab_Å": {"H13–Rh(s)": [1.96], "Cl14–Rh(s)": [2.44], "Rh15–Rh(s)": [2.57, 2.65, 2.79], "P17–Rh(s)": [2.62], "P21–Rh(s)": [2.2]}, "own_bonds_Å": {"Al1–C2": 1.96, "Al1–C6": 2.02, "Al1–C10": 2.03, "Al1–Cl14": 2.33, "Rh15–P17": 2.19, "F16–P17": 1.59, "P17–F18": 1.6, "P17–F19": 1.62, "Rh15–P21": 2.44, "F20–P21": 1.62, "P21–F22": 1.59, "P21–F23": 1.61}, "bader_charge_e": -0.32, "bader_charges_e": {"Al1": 2.29, "C2": -0.7, "C6": -0.69, "C10": -0.67, "Cl14": -0.65, "Rh15": 0.08, "F16": -0.8, "P17": 2.34, "F18": -0.81, "F19": -0.78, "F20": -0.8, "P21": 2.29, "F22": -0.79, "F23": -0.79}, "work_function_eV": {"clean": 5.42, "with_it": 5.33}, "d_band_centre_of_the_bonded_atoms_when_clean_eV": -1.77, "largest_move_of_a_slab_atom_Å": 0.28, "wavenumbers_cm-1": "90i 29 40 43 56 58 59 63 76 88 91 103 108 119 126 138 148 156 161 174 188 196 198 202 205 213 235 242 249 286 306 307 375 385 479 484 491 528 619 630 639 673 674 694 718 736 751 779 779 806 839 900 932 1171 1267 1287 1375 1385 1401 1403 2476 2611 2933 2971 2974 3007 3015 3051 3066", "structure_Å": "Al1 0.00 0.00 3.72; C2 -0.24 0.67 5.55; H3 -1.23 0.41 5.94; H4 0.51 0.23 6.23; H5 -0.14 1.76 5.60; C6 -0.36 -1.97 3.42; H7 -1.44 -2.19 3.47; H8 0.03 -2.04 2.36; H9 0.22 -2.51 4.18; C10 1.57 0.67 2.61; H11 1.37 1.74 2.46; H12 2.60 0.48 2.94; H13 1.27 -0.03 1.75; Cl14 -1.63 1.02 2.41; Rh15 0.22 -4.14 2.21; F16 3.63 -4.75 2.66; P17 2.33 -3.84 2.71; F18 2.98 -2.39 2.83; F19 2.20 -4.01 4.32; F20 -0.32 -8.13 2.59; P21 0.14 -6.58 2.43; F22 1.39 -6.76 3.39; F23 -0.98 -6.13 3.50; Rh(s) 1.76 0.87 0.08; Rh(s) -0.99 0.87 0.06; Rh(s) -0.99 -3.77 -0.03; Rh(s) 0.37 -6.15 0.28; Rh(s) 1.82 -3.78 0.13"}}, "notes": ["Whatever has over nine atoms other than H is in a wider cell than the rest. Each energy is taken against its own cell's clean slab."], "doubts": ["Some of these results are doubtful; see the notes after them."], "notes_on_the_results": {"doubts": ["Al(CH3)3Cl* has a pose 1.26 eV lower in rev-vdW-DF2 that counts as broken, though its Al–C distance is only 2.71 Å, so its energy depends on where a bond is taken to end."]}, "run_times": ["a search for a fragment's poses with the learned potential PET-MAD (114 atoms): 1,131 s on 16 vCPUs (Intel Xeon).", "a search for a step's saddles with the learned potential PET-MAD (123 atoms): 4,490 s on 16 vCPUs (AMD EPYC).", "rev-vdW-DF2 search for a saddle and its ends in our DFT code, with the learned potential PET-MAD choosing the steps (123 atoms): 3,467 s on 16 vCPUs (AMD EPYC).", "rev-vdW-DF2 relaxation of a slab in our DFT code (100 atoms): 59 s on 16 vCPUs (AMD EPYC).", "rev-vdW-DF2 single point on a slab in our DFT code, with a search for lower electronic states, 3 runs (100 to 123 atoms): 37 to 2,412 s each on 16 vCPUs (AMD EPYC, Intel Xeon).", "r²SCAN+rVV10 single point on a slab in our DFT code, with a search for lower electronic states, 2 runs (100 to 123 atoms): 352 to 1,507 s each on 16 vCPUs (AMD EPYC, Intel Xeon).", "optB88-vdW single point on a slab in our DFT code, with a search for lower electronic states, 2 runs (100 to 123 atoms): 75 to 127 s each on 16 vCPUs (AMD EPYC).", "RPBE single point on a slab in our DFT code, with a search for lower electronic states, 2 runs (100 to 123 atoms): 57 to 361 s each on 16 vCPUs (AMD EPYC, Intel Xeon).", "searches for saddles and their ends with a learned potential, and not DFT (123 atoms): 34 s on one shared H100.", "rev-vdW-DF2 force constants of an adsorbate by finite differences in our DFT code, 4 runs (123 atoms): 1,345 to 4,364 s each on 16 vCPUs (AMD EPYC, Intel Xeon)."]}